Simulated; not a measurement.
{"formula": "SnO", "space_group": "Cmce", "property": "one free layer's structure and bands, and the energy to peel it off the crystal", "method": {"name": "r²SCAN+rVV10, with HSE06 for the gap that is marked so", "program": "dft", "known_error": "In our tests its exfoliation energies lay within the wide scatter of measurements for three crystals and 35% under the one measurement for a fourth, the gaps of 11 monolayers were on average a fifth narrower than tunnelling spectra give on a substrate (which itself narrows them), and the ionisation energies of three dichalcogenides were within 0.15 eV of the usual values on a substrate, so that with the narrow gaps their affinities came out 0.4 to 0.6 eV too large, while wide-gap BN's ionisation energy was 1.5 eV too small. Those tests were all without HSE06."}, "notes": ["Here k is in the reciprocal vectors of the layer's cell.", "The layer's other figures leave out spin–orbit coupling.", "The layer was relaxed with about 14 Å of vacuum between its images, keeping its symmetry, and wasn't tested for distortions or unstable vibrations. Its cell is converged to about 0.3% by its stress, with any steps made between relaxations in fixed cells.", "The space group and the ground state are the bulk crystal's, as are the sizes of the errors in the later notes, though their warnings about the method hold for the layer too.", "The remaining notes are on the crystal's structure and ground state.", "The gap in r²SCAN+rVV10 is typically 20 to 30% too narrow, by our tests."], "caution": "Some of these results are doubtful; see the notes after them.", "structure": {"free_layer": {"layer_group_in_its_standard_setting": "c2/m11", "cell": {"a": 3.434, "b": 3.434, "gamma": 97.99}, "columns": ["element", "x", "y", "height_Å"], "atoms": [["Sn", 0.8198, 0.1802, -1.385], ["Sn", 0.1802, 0.8198, 1.385], ["O", 0.2206, 0.7794, -0.734], ["O", 0.7794, 0.2206, 0.734]], "relaxed_in": "r²SCAN+rVV10"}, "bulk_crystal": {"cell": {"a": 4.508, "b": 5.163, "c": 12.143}, "sites": [["Sn", "8f", 0, 0.1799, 0.1142], ["O", "8f", 0, 0.2209, 0.9392]], "relaxed_in": "r²SCAN+rVV10", "starting_structure": "a calculated one from the Materials Project"}}, "values": {"exfoliation_energy_meV_per_Å2": 24.4, "exfoliation_energy_meV_per_atom": 71, "layer_band_gap_eV": 2.5, "layer_gap_is_direct": false, "layer_least_direct_gap_eV": 2.75, "layer_valence_top_at": "a point near k = (0.33, 0.33)", "layer_conduction_bottom_at": "a point near k = (0.46, 0)", "layer_band_gap_hse06_eV": 2.96, "layer_band_gap_with_spin_orbit_eV": 2.49, "layer_ionisation_energy_eV": 5.55, "layer_electron_affinity_eV": 3.06, "layer_magnetic_order": "none", "layer_thickness_between_outermost_nuclei_Å": 2.77, "layer_strain_when_freed_percent": {"least": -0.1, "greatest": 0.4}, "layer_spacing_in_the_crystal_Å": 6.07, "shortest_contact_between_layers_Å": 3.98}, "ground_state": {"method": "r²SCAN+rVV10", "program": "dft", "energy_above_hull_meV_per_atom": 191, "magnetic_order": "none"}, "notes_on_the_results": {"notes": ["Where the edges lie is less sure than the gap, since other valleys may come close.", "In HSE06, by the DFT code, at the same positions and without spin–orbit coupling, the layer's gap is 2.96 eV, indirect by 0.31 eV. The crystal's gap in HSE06 is 2.09 eV.", "In the DFT code's r²SCAN+rVV10, the layer's gap is 2.49 eV with spin–orbit coupling and 2.50 eV without.", "The shortest contact between the crystal's layers is Sn–O, which may be partly a chemical bond, unlike those in the van der Waals crystals of our tests.", "The remaining notes are on the crystal's structure and ground state.", "The crystal's relaxation began in space group Cmc2_1 with 8 atoms in the primitive cell, and ended within 0.03 Å of the higher symmetry of space group Cmce.", "Another structure of this formula, a measured one (COD 1100021) in space group P4/nmm, lies 152 meV per atom below the crystal."]}, "run_times": {"this_property": ["r²SCAN+rVV10 single point, 6 runs: from 3 s (4 atoms, 32 k-points, cell with vacuum) to 17 s (8 atoms, 147 k-points) on 4 vCPUs (AMD EPYC), summing to 50 s.", "r²SCAN+rVV10 relaxation in a fixed cell, 4 runs (4 atoms, 49 k-points, cell with vacuum): from 10 s (4 steps) to 19 s (6 steps) on 4 vCPUs (AMD EPYC), summing to 53 s.", "r²SCAN+rVV10 single point with band energies, 4 runs (4 atoms, cell with vacuum): from 6 s (49 k-points, bands at 88 k-points) to 8 s (48 k-points, bands at 88 k-points) on 4 vCPUs (AMD EPYC), summing to 27 s.", "HSE06 single point with band energies, 2 runs (bands at 5 k-points): 35 s (4 atoms, 50 k-points) and 71 s (8 atoms, 98 k-points) on 16 vCPUs.", "r²SCAN+rVV10+SOC single point with band energies (4 atoms, 32 k-points, bands at 16 k-points, cell with vacuum): 15 s on 4 vCPUs (AMD EPYC).", "Together these used 38 vCPU-minutes."]}}